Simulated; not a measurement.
{"formula": "Ho2O2S", "space_group": "P-3m1", "property": "refractive index and optical absorption", "method": {"name": "r²SCAN by independent particles, moved to HSE06's gap, without excitons, local fields, phonons or spin–orbit coupling", "program": "our DFT code"}, "notes": ["The 4f electrons of Ho are held in the core, so every transition from or to them is missing, and the real crystal can absorb light below these onsets.", "The remaining notes are on the crystal's structure and ground state.", "Ho is calculated as trivalent, with its 4f electrons held in the core, so their moment and levels are left out. Its PAW file is pslibrary's, regenerated with an added f projector that was set by agreement with VASP.", "The gap in r²SCAN is usually too narrow, but the 4f levels that are left out, above all Pr's and Tb's, can really lie inside a wide gap, and make the real one narrower still."], "caution": "The crystal's structure or ground state is in some doubt; see the notes after the results.", "values": {"refractive_index_at_long_wavelengths": 2.16, "electronic_permittivity": 4.66, "refractive_index_at_589_nm": 2.21, "birefringence_at_long_wavelengths": 0.002, "birefringence_at_589_nm": 0.0, "abbe_number": 31, "onset_of_direct_absorption_at_1_per_μm_eV": 4.79, "onset_above_band_gap_eV": 0.67, "onset_of_direct_absorption_at_10_per_μm_eV": 5.56, "direct_absorption_at_589_nm_per_μm": 0, "efficiency_of_an_ideal_solar_cell_0.5_μm_thick_by_direct_absorption_percent": 0.0}, "structure": {"cell": {"a": 3.761, "c": 6.551}, "sites": [["Ho", "2d", "1/3", "2/3", 0.2834], ["O", "2d", "1/3", "2/3", 0.6289], ["S", "1a", 0, 0, 0]], "relaxed_in": "r²SCAN", "starting_structure": "a calculated one from the Materials Project"}, "ground_state": {"method": "r²SCAN", "program": "our DFT code", "energy_above_hull_meV_per_atom": 0, "magnetic_order_without_4f_moments": "none"}, "notes_on_the_results": {"notes": ["Every transition is moved up by 0.63 eV, which makes the least direct gap 4.32 eV, as in HSE06. The band gap in HSE06 is 4.12 eV, and without phonons nothing is absorbed between the two.", "The transition across r²SCAN's least direct gap, at Γ, is weak: its Kane energy 2|p|²/m is 0.03 eV, as a mean over polarisations (0.04 across c and 0.00 along c). That is summed over the 2 transitions within about 0.03 eV of the lowest. The first transition at that point whose mean Kane energy is 1 eV or more lies 1.36 eV higher.", "Direct absorption that is under 1 per μm, but can still matter in a thick piece, begins at the least direct gap of 4.32 eV.", "Some polarisation reaches 1 per μm at 4.68 eV, and at 4.91 eV all of them do, a spread of 0.23 eV. By axis, it is first reached at 4.91 eV across c and 4.68 eV along c.", "Up to 11 eV, the mean ε₂, smoothed, has a peak of 11 at 8.4 eV.", "The onsets share the error of HSE06's gap. In our tests on crystals other than halides to which it gave 4 to 6 eV, HSE06 missed 14 measured band gaps by 0.4 eV on average, nearly always too narrow, and 28 edges of absorption by as much, either way.", "The remaining notes are on the crystal's structure and ground state.", "Learned potentials relaxed some other structures of this formula and put them higher, and DFT didn't calculate them, so one may still be lower."], "on_the_method": {"known_error": "We have no test with 4f electrons held in the core, and in our tests on 54 other crystals with direct gaps over 1.2 eV, it missed the refractive index measured below the gap by 3% on average."}}, "run_times": {"this_property": ["Our DFT code, HSE06 single point with band energies (5 atoms, 75 k-points, bands at 3 k-points): 19 s on 16 vCPUs (AMD EPYC).", "Our DFT code, r²SCAN single point with independent-particle optics, 2 runs (5 atoms, 243 k-points): 6 s (1 k-point for the optics, 20 empty bands) and 68 s (28 empty bands) on 4 vCPUs.", "Together these used 10 vCPU-minutes."]}}